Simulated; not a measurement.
{"formula": "Ca3Si3O8(OH)2", "space_group": "P-1", "property": "band gap under pressure", "method": {"name": "r²SCAN, from cells of slightly less and more volume with the shape and atoms relaxed, at 0 K", "program": "dft", "known_error": "In our tests of r²SCAN on nine mostly stiff crystals without moments, the gap's dE/d ln V was on average 1.0 eV from the measured one and its dE/dP 7 meV per GPa, though a soft crystal's error per GPa can be many times that."}, "notes": ["The remaining notes are on the crystal's structure and ground state.", "The gap in r²SCAN is typically 20 to 30% too narrow, by our tests."], "structure": {"cell": {"a": 6.805, "b": 6.953, "c": 9.473, "alpha": 95.74, "beta": 108.68, "gamma": 95}, "sites": [["Ca", "2i", 0.1825, 0.2792, 0.3446], ["Ca", "2i", 0.2427, 0.096, 0.6801], ["Ca", "2i", 0.2676, 0.847, 0.0082], ["H", "2i", 0.0211, 0.4006, 0.6538], ["H", "2i", 0.0862, 0.4694, 0.8796], ["Si", "2i", 0.2705, 0.8023, 0.3759], ["Si", "2i", 0.2762, 0.304, 0.0489], ["Si", "2i", 0.3289, 0.6239, 0.661], ["O", "2i", 0.089, 0.1919, 0.0884], ["O", "2i", 0.0899, 0.6079, 0.2947], ["O", "2i", 0.1477, 0.9748, 0.4193], ["O", "2i", 0.1972, 0.7697, 0.7254], ["O", "2i", 0.2061, 0.4079, 0.5926], ["O", "2i", 0.2118, 0.5008, 0.9693], ["O", "2i", 0.3661, 0.1594, 0.9481], ["O", "2i", 0.4015, 0.8559, 0.2706], ["O", "2i", 0.4136, 0.7212, 0.5323], ["O", "2i", 0.4466, 0.3949, 0.2136]], "relaxed_in": "r²SCAN", "starting_structure": "a measured one from the Crystallography Open Database"}, "values": {"gap_slope_with_pressure_meV_per_GPa": 43.8, "gap_slope_with_log_volume_eV": -3.5, "least_direct_gap_slope_with_log_volume_eV": -2.99, "hydrostatic_bulk_modulus_GPa": 79.8}, "ground_state": {"method": "r²SCAN", "program": "dft", "energy_above_hull_meV_per_atom": 0, "band_gap_eV": 5.53, "magnetic_order": "none"}, "notes_on_the_results": {"notes": ["With 2% less and more volume (steps of 0.02 in ln V), and the shape and atoms relaxed, the pressure changes by +1.68 and −1.52 GPa, which is a bulk modulus of 79.8 GPa. Each 1% of volume changes a by 0.35%, b by 0.45% and c by 0.22%, and the angles too.", "The r²SCAN gap changes by +71 meV when squeezed and by −69 meV when stretched, so dE/d ln V is −3.50 eV and dE/dP is 43.8 meV per GPa.", "The least direct gap changes by +62 meV when squeezed and by −58 meV when stretched, so its dE/d ln V is −2.99 eV and its dE/dP is 37.5 meV per GPa."]}, "run_times": {"this_property": ["r²SCAN relaxation in a fixed cell, 9 runs (36 atoms, 96 k-points): from 40 s (4 steps) to 65 s (6 steps) on 16 vCPUs (AMD EPYC), summing to 8.0 min.", "r²SCAN single point with band energies, 3 runs (36 atoms, 24 k-points): from 18 s (bands at 48 k-points) to 26 s (bands at 76 k-points) on 16 vCPUs (AMD EPYC), summing to 65 s.", "Together these used 2.4 vCPU-hours."]}}